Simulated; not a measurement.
{"formula": "SrAsSe2F", "space_group": "P4/nmm", "property": "infrared spectrum", "method": {"name": "r²SCAN+rVV10, from the harmonic vibrations at Γ and the Born charges, with the response to a field in r²SCAN", "program": "dft", "known_error": "In our tests of r²SCAN on 200 measured infrared and Raman lines of 41 crystals, half of the frequencies were within 1.6% and nine in ten within 7%, soft ones worst, but no intensity was compared with a measurement."}, "notes": ["By symmetry, the optical modes are 4A1g + B1g + 5Eg, seen in Raman spectra alone; and 4A2u + 4Eu, seen in infrared spectra alone.", "Only a few kinds of bond are examined in naming a mode's motion, so it may also stretch others.", "The lines are at their harmonic, transverse frequencies, and a negative one is imaginary. Stability away from Γ wasn't calculated. Intensities are areas, averaged over directions and for a mole of the formula as it's written. A relative one has the largest as 100, and is null where symmetry forbids the line. Brackets give the direction of the field that is absorbed. Only the main shares of the kinetic energy are given."], "caution": "Some of these results are doubtful; see the notes after them.", "values": {"infrared_active_lines": 8, "strongest_line_cm-1": null, "as_calculated_for_the_unstable_structure": {"strongest_line_cm-1": null, "its_intensity_km_per_mol": null, "total_intensity_km_per_mol": 13062, "highest_polar_longitudinal_frequency_cm-1": 400, "lines": [{"frequency_cm-1": -214, "symmetry": "Eu (⊥ c)", "relative_intensity": 100, "raman_active": false, "kinetic_energy": "As 50%, Se 50%", "motion": "stretches As–Se"}, {"frequency_cm-1": -204, "symmetry": "Eg", "relative_intensity": null, "raman_active": true, "kinetic_energy": "As 54%, Se 46%", "motion": "stretches As–Se"}, {"frequency_cm-1": 44, "symmetry": "Eg", "relative_intensity": null, "raman_active": true, "kinetic_energy": "Se 57%, As 39%"}, {"frequency_cm-1": 56, "symmetry": "Eu (⊥ c)", "relative_intensity": 0, "raman_active": false, "kinetic_energy": "Se 38%, Sr 29%, As 27%"}, {"frequency_cm-1": 70, "symmetry": "A1g", "relative_intensity": null, "raman_active": true, "kinetic_energy": "Se 63%, As 36%"}, {"frequency_cm-1": 73, "symmetry": "A2u (∥ c)", "relative_intensity": 0, "raman_active": false, "kinetic_energy": "Se 51%, Sr 44%"}, {"frequency_cm-1": 82, "symmetry": "Eg", "relative_intensity": null, "raman_active": true, "kinetic_energy": "Se 58%, Sr 35%"}, {"frequency_cm-1": 112, "symmetry": "A1g", "relative_intensity": null, "raman_active": true, "kinetic_energy": "Se 82%, As 15%"}, {"frequency_cm-1": 132, "symmetry": "A2u (∥ c)", "relative_intensity": 0, "raman_active": false, "kinetic_energy": "Se 51%, As 29%, Sr 17%"}, {"frequency_cm-1": 141, "symmetry": "Eu (⊥ c)", "relative_intensity": 0, "raman_active": false, "kinetic_energy": "Se 65%, Sr 23%"}, {"frequency_cm-1": 162, "symmetry": "Eg", "relative_intensity": null, "raman_active": true, "kinetic_energy": "Sr 59%, Se 39%"}, {"frequency_cm-1": 185, "symmetry": "A1g", "relative_intensity": null, "raman_active": true, "kinetic_energy": "Sr 94%"}, {"frequency_cm-1": 244, "symmetry": "Eu (⊥ c)", "relative_intensity": 2, "raman_active": false, "kinetic_energy": "F 76%, Sr 23%", "motion": "stretches Sr–F"}, {"frequency_cm-1": 245, "symmetry": "B1g", "relative_intensity": null, "raman_active": true, "kinetic_energy": "F 100%", "motion": "stretches Sr–F"}, {"frequency_cm-1": 248, "symmetry": "A2u (∥ c)", "relative_intensity": 5, "raman_active": false, "kinetic_energy": "Se 37%, As 37%, F 22%", "motion": "stretches As–Se"}, {"frequency_cm-1": 291, "symmetry": "A1g", "relative_intensity": null, "raman_active": true, "kinetic_energy": "Se 55%, As 43%", "motion": "stretches As–Se"}, {"frequency_cm-1": 326, "symmetry": "Eg", "relative_intensity": null, "raman_active": true, "kinetic_energy": "F 97%", "motion": "stretches Sr–F"}, {"frequency_cm-1": 346, "symmetry": "A2u (∥ c)", "relative_intensity": 2, "raman_active": false, "kinetic_energy": "F 65%", "motion": "stretches Sr–F"}]}}, "structure": {"origin_choice": 2, "cell": {"a": 3.935, "c": 14.116}, "sites": [["Sr", "2c", 0.25, 0.25, 0.1041], ["As", "2c", 0.25, 0.25, 0.6311], ["Se", "2c", 0.25, 0.25, 0.3962], ["Se", "2c", 0.25, 0.25, 0.7973], ["F", "2a", 0.75, 0.25, 0]], "relaxed_in": "r²SCAN+rVV10", "starting_structure": "a calculated one from the Alexandria database"}, "ground_state": {"method": "r²SCAN+rVV10", "program": "dft", "energy_above_hull_meV_per_atom": 58, "magnetic_order": "none"}, "notes_on_the_results": {"notes": ["The mode at 214i cm⁻¹ would give the strongest line if its frequency were real. No line or strength counts as a value, since the structure is unstable.", "The Born charges, as means over directions and each element's atoms, are 2.95 for Sr, 11.00 for As, −6.05 for Se and −1.84 for F. A line's dipole needn't follow from the mean Born charges, since their principal values run from 2.28 to 4.28 for Sr, from 2.22 to 15.39 for As, from −15.24 to −0.78 for Se and from −3.15 to −1.19 for F.", "An imaginary frequency means that in r²SCAN+rVV10 the crystal would distort along that vibration. Moving the atoms along the vibration at 214i cm⁻¹ would lower the space group to Aem2 or Pmn2_1, or further, depending on how its components are combined.", "The remaining notes are on the crystal's structure and ground state.", "In r²SCAN+rVV10, a gap as narrow as this crystal's is often half the real one, or less."]}, "run_times": {"this_property": ["r²SCAN+rVV10 finite-difference Γ-point phonons with their ground state (10 atoms, 196 k-points): 35 s on 16 vCPUs (AMD EPYC).", "r²SCAN DFPT permittivity and Born charges with their ground state (10 atoms, 196 k-points, 1,875-point k-mesh for the density and further k-points of its own for the field's response): 2.8 min on 16 vCPUs (Intel Xeon).", "Together these used 55 vCPU-minutes."]}}